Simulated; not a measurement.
{"formula": "GaBr3", "space_group": "P2_1/c", "property": "relaxed structure and ground state", "method": {"name": "HSEsol", "program": "dft", "in_general": "The crystal is relaxed with density functional theory in a plane-wave PAW code, using HSEsol, a hybrid of PBEsol with a quarter of exact exchange at short range, with spin. DFT starts from a learned potential's guess (PET-MAD or PET-OMat) where that lies near the starting structure, and from the starting structure too where the guess goes far. A few collinear magnetic orders are tried wherever a moment survives, and the relaxation keeps the starting symmetry unless such an order lowers it. All this is at 0 K, for perfectly ordered crystals, without zero-point energy, spin–orbit coupling, a Hubbard U or long-range dispersion forces. Here r²SCAN relaxes each crystal first and searches its magnetic orders. HSEsol then relaxes it again on a coarser k-mesh, and its energy is corrected to the usual mesh by the change that r²SCAN shows between the two. In HSE06, where we tested it, that leaves an error of about 2 meV per atom in an insulator, and up to 20 in a metal. Where both functionals give a crystal no moments and a gap of over 0.15 eV, and r²SCAN shows that the coarser mesh displaces its structure, that is corrected in the same way.", "caveats": ["HSEsol keeps HSE06's screening length, which HSE06's authors chose partly by its agreement with 13 solids' measured band gaps, and this crystal may have been among them."]}, "structure": {"cell": {"a": 9.02, "b": 5.797, "c": 11.218, "beta": 107.86}, "sites": [["Ga", "4e", 0.1959, 0.0033, 0.0482], ["Br", "4e", 0.0015, 0.7171, 0.3887], ["Br", "4e", 0.3205, 0.2565, 0.4528], ["Br", "4e", 0.3247, 0.7326, 0.7057]], "relaxed_in": "HSEsol", "starting_structure": "a measured one from the Crystallography Open Database", "before_relaxation": {"space_group": "P2_1/c", "cell": {"a": 8.874, "b": 5.637, "c": 11.006, "beta": 107.81}, "sites": [["Ga", "4e", 0.2005, 0.0022, 0.0496], ["Br", "4e", 0.0014, 0.7233, 0.385], ["Br", "4e", 0.3276, 0.2485, 0.4531], ["Br", "4e", 0.3297, 0.7439, 0.7096]]}}, "values": {"volume_Å3_per_atom": 34.89, "density_g_per_cm3": 3.68, "formation_energy_eV_per_atom": -0.922, "band_gap_eV": 4.63, "least_direct_gap_eV": 4.63, "magnetic_order": "none"}, "measured": ["Measured at an unlisted temperature: a = 8.874 Å, b = 5.637 Å, c = 11.006 Å and β = 107.81° (Zeitschrift für Kristallographie 219, 88, 2004; COD 8103998). The relaxed volume is 6.5% larger. In the measured cell, the relaxed fractional coordinates put every atom within 0.09 Å of its measured place."], "notes_on_the_results": {"notes": ["Relaxed GaBr₃: space group P2_1/c, 16 atoms in the primitive cell, 34.89 Å³ per atom, 3.68 g/cm³", "Neighbours: Ga has 4 Br (2 at 2.25 and 2 at 2.45 Å) [GaBr₄ tetrahedron, angles 93 to 122°]. Br1 has 2 Ga at 2.45 Å (87° apart). Br2 has 1 Ga at 2.25 Å. Br3 has 1 Ga at 2.25 Å. The shortest Ga–Ga distance is 3.36 Å.", "The strongest bonds, judged by their lengths, form separate Ga₂Br₆ groups, and the shortest contact between those is Br–Br at 3.97 Å.", "Formation energy: −0.922 eV per atom, from α-Ga (space group Cmce) and solid Br₂ (space group Cmce).", "Magnetism: no moments.", "r²SCAN had relaxed the crystal to 34.93 Å³ per atom.", "Band gap (HSEsol): 4.63 eV, direct, at Γ. The valence bands are as high at a point near k = (0.4, 0.42, 0.16), to within 0.01 eV. On this structure r²SCAN's gap is 3.99 eV, and its least direct gap is 4.01 eV. Here k is in the reciprocal axes of the conventional cell."]}, "run_times": {"this_calculation": ["r²SCAN single point, 2 runs (16 atoms): 3 s (9 k-points) and 13 s (24 k-points, spin-polarised) on 4 vCPUs (AMD EPYC).", "r²SCAN single point (16 atoms, 72 k-points): 6 s on 16 vCPUs (AMD EPYC).", "r²SCAN relaxation, 2 runs (16 atoms): 6 s (72 k-points, 2 steps) and 7 s (24 k-points, 6 steps) on 16 vCPUs (AMD EPYC).", "HSEsol relaxation (16 atoms, 9 k-points, 4 steps): 2.8 min on 16 vCPUs (AMD EPYC).", "r²SCAN single point with band energies (16 atoms, 24 k-points, bands at 56 k-points): 10 s on 16 vCPUs (AMD EPYC).", "r²SCAN single point with band energies, 3 runs (16 atoms, 24 k-points): from 9 s (bands at 8 k-points) to 12 s (bands at 15 k-points) on 4 vCPUs (AMD EPYC), summing to 31 s.", "HSEsol single point with band energies (16 atoms, 12 k-points, bands at 1 k-point): 63 s on 16 vCPUs (AMD EPYC).", "Together these used 73 vCPU-minutes."]}}